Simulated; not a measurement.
{"formula": "Bi4Te3", "space_group": "R-3m", "property": "vacancy", "of": {"defect": "Bi vacancy", "charge": 0}, "method": {"name": "r²SCAN+rVV10 supercell, relaxed in a fixed cell", "program": "dft", "known_error": "In 25 pure metals the vacancy's energy was 0.3 eV from the measured one on average and up to 1.1 eV off; no alloy or metallic compound was checked, and of magnetic compounds only two oxides, whose O vacancies were 0.3 and 0.9 eV too high."}, "notes": ["An element's sites are numbered in the order in which the structure lists them.", "The values leave out spin–orbit coupling."], "caution": "The crystal's structure or ground state is in some doubt; see the notes after the results.", "structure": {"cell": {"a": 4.449, "c": 42.438}, "sites": [["Bi", "6c", 0, 0, 0.1472], ["Bi", "6c", 0, 0, 0.2863], ["Te", "3a", 0, 0, 0], ["Te", "6c", 0, 0, 0.4205]], "relaxed_in": "r²SCAN+rVV10", "starting_structure": "a measured one from the Crystallography Open Database"}, "values": {"formation_energy_with_its_atom_put_in_its_element_eV": null, "element_as": null, "change_of_net_moment_muB": null}, "ground_state": {"method": "r²SCAN+rVV10", "program": "dft", "energy_above_hull_meV_per_atom": 0, "magnetic_order": "none"}, "notes_on_the_results": {"notes": ["Its energy isn't settled. The electrons or holes that it frees crowd the bands of so small a supercell, which can make its energy far too high. In a supercell of 63 atoms that repeats every 13.3 Å, the calculation gave 0.87 eV for the vacancy on Bi2, against rhombohedral Bi (space group R-3m). A lone vacancy's energy in this crystal may be very different, so nothing here counts as a value. A learned potential (PET-OMat) gave DFT its first guess.", "The remaining notes are on the crystal's structure and ground state.", "The ground state's bands, in r²SCAN+rVV10, touch or overlap only slightly, and that functional can close a real gap."]}, "run_times": {"this_property": ["The learned potential PET-OMat, relaxations of a supercell with a vacancy (62 atoms, 2 defect positions): 34 s on 16 vCPUs (Intel Xeon).", "r²SCAN+rVV10 relaxation in a fixed cell, 6 runs (6 k-points): from 8.2 min (63 atoms, 4 steps) to 38 min (62 atoms, spin-polarised, 7 steps) on 16 vCPUs, summing to 2.5 h.", "r²SCAN+rVV10 single point, 10 runs: from 91 s (62 atoms, 6 k-points) to 11 min (62 atoms, 6 k-points, spin-polarised) on 16 vCPUs, summing to 57 min.", "r²SCAN+rVV10 single point, 2 runs (7 atoms): 10 s (54 k-points) and 17 s (243 k-points) on 4 vCPUs (AMD EPYC).", "Together these used 55 vCPU-hours.", "Its runs, timed or not, include those on the perfect crystal, but not any shared ones behind its element's energy."]}}